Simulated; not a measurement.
{"formula": "Tl3Cu2F7", "space_group": "I4/mmm", "property": "orbital make-up of the electronic states", "method": {"name": "r²SCAN+U (U = 3 eV on Cu), with Löwdin's projections of the states", "program": "our DFT code", "known_error": "In our tests on eleven compounds of Cr to Ni, VASP's U, which acts on other orbitals than our DFT code's, gave the d states 1 to 9 points more of the valence edge, in one made the lowest empty state another band's, and moved the d states' centre up by up to 0.4 eV and the anion's p down by up to 0.6 in the five where those were compared, while another choice of orbitals often changes a share by 10 to 60% of itself."}, "notes": ["Our DFT code projects the states on free atoms' orbitals, made orthogonal by Löwdin's method, and our own script averages over energy, so counts and shares are approximate.", "A shell's centre is the mean energy of the middle 80% of its filled states, over all its element's atoms, and its marks are the means around their 10% and 90% points. Its count includes its share of the bonds, so a formally empty shell has one too.", "What a shell has below the lowest energy that is counted, as in the 2s bands of N, O and F, is left out, so its count can be short.", "Energies are from the valence-band top, and states are counted down to −12 eV, or −17 for Tl 6s. A shell may have gaps between its marks, so its centre is a mean and needn't be a level. Weight in a distant band can pull a mark far out, and the centre too.", "The U lowers the filled states of the shell that it acts on and raises the empty ones, so these figures depend on its size.", "The shares of the highest filled and the lowest empty state are means over any states that are degenerate with them. Those within 0.3 eV can differ, since a flatter band nearby can outweigh that state.", "The rest of the states lies in shells that aren't named, such as most elements' outer s, or in no orbital, as between the atoms. Most metals' empty p shells aren't projected on, so their neighbours' counts and shares take in part of that weight.", "These states are calculated without spin–orbit coupling, which would split Tl 6p.", "The remaining notes are on the crystal's structure and ground state.", "In our tests on five chlorides and bromides, the gap in r²SCAN with a U was up to 1.5 eV too narrow. We have tested no fluoride, whose gap may be several eV too narrow.", "r²SCAN+U can choose the wrong magnetic order, or give one to a crystal that really has none.", "Where Cu is beyond divalent, the gap and the moments can be false: r²SCAN with a U gave both to LaCuO₃, whose films are paramagnetic metals (Wang et al., arXiv:2504.07369, 2025)."], "caution": "The crystal's structure or ground state is in some doubt; see the notes after the results.", "structure": {"cell": {"a": 4.207, "c": 21.294}, "sites": [["Tl", "2a", 0, 0, 0], ["Tl", "4e", 0, 0, 0.1815], ["Cu", "4e", 0, 0, 0.4085], ["F", "2b", 0, 0, 0.5], ["F", "4e", 0, 0, 0.3207], ["F", "8g", 0, 0.5, 0.0926]], "relaxed_in": "r²SCAN+U (U = 3 eV on Cu)", "starting_structure": "a calculated one from the Alexandria database"}, "values": {"filled_shells": {"Tl 6s": {"electrons_per_atom": 1.9, "centre_eV": -2.29, "lower_mark_eV": -5.2, "upper_mark_eV": -0.4}, "Tl 6p": {"electrons_per_atom": 0.5, "centre_eV": -3.39, "lower_mark_eV": -5.2, "upper_mark_eV": -1.4}, "Cu 3d": {"electrons_per_atom": 9.1, "centre_eV": -3.47, "lower_mark_eV": -5.6, "upper_mark_eV": -1.4}, "F 2p": {"electrons_per_atom": 5.7, "centre_eV": -3.22, "lower_mark_eV": -5.3, "upper_mark_eV": -1.5}}, "shares_within_0.3_eV_of_the_valence_band_top_percent": {"F 2p": 48, "Cu 3d": 44, "Tl 6s": 7, "the rest": 1}, "shares_within_0.3_eV_of_the_conduction_band_bottom_percent": {"Cu 3d": 79, "F 2p": 15, "Tl 6p": 2, "Tl 6s": 1, "the rest": 5}, "shares_of_the_highest_filled_state_percent": {"F 2p": 50, "Cu 3d": 49, "the rest": 1}, "shares_of_the_lowest_empty_state_percent": {"Cu 3d": 77, "F 2p": 10, "Tl 6p": 5, "the rest": 7}}, "ground_state": {"method": "r²SCAN+U", "program": "our DFT code", "energy_above_hull_meV_per_atom": 18, "magnetic_order": "antiferromagnetic"}, "notes_on_the_results": {"notes": ["The remaining notes are on the crystal's structure and ground state.", "The electrons with a U may settle in several states, and this is the lowest that a search found in this cell."]}, "run_times": {"this_property": ["Our DFT code, r²SCAN+U single point with density of states (24 atoms, 5×5×5 k-mesh, 10×10×10 k-mesh for the density of states, spin-polarised): 11 min on 16 vCPUs (Intel Xeon)."]}}